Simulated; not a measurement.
{"material": "amorphous As₂₃Te₇₇", "nominal_atomic_percent": {"As": 23.0, "Te": 77.0}, "how_its_cells_were_made": "A learned potential (a NEP) cooled 6 melts of about 100 atoms (starting temperature 1200 K) at 0.7 to 2.1 K/ps, under 0.3 GPa, and another, PET-MAD, annealed them. VASP, in r²SCAN+rVV10 without spin, then relaxed each glass's atoms and volume at 0 K. The melts were cooled under a load, which was chosen to bring six trial glasses near their measured densities. So fast a quench leaves more disorder than a real glass has, and the composition may really crystallise or unmix.", "cell": "Number 5 of 6. One cell's values scatter about the glass's.", "atoms_in_the_cell": {"As": 22, "Te": 75}, "structure": {"method": "A learned potential's quench, last relaxed in r²SCAN+rVV10 by our DFT code.", "cubic_cell_side_angstrom": 14.923, "positions_angstrom": {"As": [[7.49, 13.22, 3.25], [13.97, 10.07, 5.84], [7.82, 0.46, 2.02], [8.87, 7.62, 6.21], [0.86, 13.06, 4.05], [7.52, 14.37, 14.69], [14.74, 3.11, 11.93], [10.18, 12.71, 9.71], [7.56, 9.69, 5.69], [9.26, 0.71, 13.42], [6.35, 12.15, 12.05], [8.31, 10.81, 7.75], [14.01, 0.05, 9.51], [7.89, 2.74, 13.06], [5.49, 1.28, 1.93], [3.1, 9.08, 13.84], [1.86, 11.56, 1.24], [14.43, 0.11, 3.49], [12.0, 0.72, 10.8], [7.12, 5.67, 9.26], [1.4, 9.44, 9.6], [12.1, 11.88, 8.34]], "Te": [[5.03, 12.77, 3.63], [12.42, 8.07, 4.91], [1.4, 8.98, 5.39], [13.64, 11.53, 3.61], [1.11, 2.07, 4.19], [10.73, 9.75, 3.46], [5.04, 11.38, 9.77], [11.66, 13.27, 11.85], [11.98, 9.59, 9.57], [8.61, 8.32, 0.25], [3.32, 13.53, 10.11], [14.6, 3.81, 0.5], [4.33, 10.88, 0.62], [0.89, 0.81, 11.23], [11.31, 8.83, 0.83], [10.63, 4.35, 7.6], [6.59, 12.82, 7.55], [8.24, 14.33, 5.67], [3.37, 14.1, 13.69], [13.26, 12.88, 0.5], [9.96, 3.89, 11.71], [7.88, 10.76, 1.67], [2.19, 14.18, 1.32], [12.47, 3.72, 3.67], [8.87, 7.53, 8.88], [5.15, 1.33, 14.19], [11.54, 7.63, 12.72], [1.97, 4.19, 13.02], [9.48, 12.32, 14.9], [3.83, 4.14, 10.92], [11.05, 13.37, 2.07], [10.03, 5.61, 3.14], [7.61, 7.23, 2.72], [3.91, 14.74, 5.87], [10.36, 11.64, 6.31], [6.07, 3.85, 1.76], [14.16, 8.34, 8.45], [2.82, 11.1, 6.67], [13.71, 4.95, 5.87], [4.34, 3.83, 6.84], [10.52, 0.18, 8.64], [1.03, 11.7, 13.66], [1.07, 7.87, 11.81], [0.8, 13.06, 6.68], [2.56, 6.0, 6.73], [7.51, 14.32, 11.15], [6.72, 6.16, 5.72], [5.67, 8.1, 11.63], [13.8, 6.05, 1.94], [4.92, 7.17, 14.23], [13.97, 2.0, 7.7], [5.22, 8.72, 6.45], [13.24, 0.5, 14.04], [11.08, 1.78, 0.26], [11.53, 5.06, 13.82], [12.19, 5.5, 9.6], [10.89, 1.65, 4.87], [14.08, 9.33, 13.24], [3.51, 7.05, 2.17], [1.97, 2.84, 1.71], [3.65, 6.73, 10.02], [1.03, 5.8, 4.31], [13.0, 14.87, 5.78], [8.35, 3.31, 8.82], [8.47, 4.04, 0.38], [0.54, 11.74, 10.2], [4.55, 9.6, 3.15], [1.36, 8.06, 0.68], [3.02, 1.65, 7.93], [5.29, 0.79, 9.84], [6.2, 1.38, 5.35], [8.32, 10.5, 12.08], [7.75, 6.04, 11.81], [8.62, 3.98, 4.95], [14.76, 4.31, 9.58]]}}, "density": {"method": "The volume that VASP's r²SCAN+rVV10 gave after the learned potential's quench.", "known_error": "It was about 4% under the measured density in 32 chalcogenide glasses and films.", "g_per_cm3": 5.61}, "thermal_conductivity": {"method": "Calculated by the harmonic theory of Allen and Feldman, in r²SCAN+rVV10 without spin, by our plane-wave PAW DFT code. That relaxed the cell's atoms again at its volume, to 0.003 eV/Å, and found its force constants by perturbation theory, at 300 eV and Γ. They were interpolated to 4×4×4 wavevectors, with the long-ranged forces of the Born charges. A mode's diffusivity sums its couplings to the others by the heat flux, and we gave that sum's delta function a Gaussian's standard deviation of 0.28 meV, which is four spacings of the lower half of the modes. The modes have Bose–Einstein statistics, and the structure is frozen at every temperature. Anharmonicity, the long free paths of sound waves, any electrons' heat and a film's interfaces are left out.", "known_error": "It usually reads low, and it failed its check on changes. For about 35 chalcogenide glasses and films at room temperature, it gave a median of about 0.75 of the measured value, and 0.6 to 1.15 for eight in ten. Most bulk selenides read about 0.7, as did Ge₂Sb₂Te₅, the best-measured film, while one laboratory's films and two Te-rich glasses mostly read high. It followed the changes among bulk Ge–Ga–Se glasses, but among like tellurides it did worse than assuming none. Other temperatures are unchecked, and many such glasses soften or crystallise below 600 K.", "cautions": ["Some of these results are doubtful; see the notes after them."], "at_300_k_w_per_m_k": 0.138, "along_x_y_and_z_at_300_k_w_per_m_k": [0.132, 0.147, 0.135], "by_temperature_w_per_m_k": {"100 K": 0.131, "150 K": 0.135, "200 K": 0.137, "250 K": 0.138, "300 K": 0.138, "400 K": 0.138, "500 K": 0.139, "600 K": 0.139}, "notes_on_the_results": {"cautions": ["In this cell, some interpolated modes away from Γ are imaginary, and are left out."]}}, "dielectric_response": {"method": "Perturbation theory in r²SCAN+rVV10 by our DFT code, on one shifted k-point, with the ions' part from the harmonic modes at Γ. One soft mode can dominate that part in a cell.", "known_error": "These weren't checked against measurements, and defect levels in a quenched cell's gap can inflate them. In 99 chalcogenide cells the electronic constant was a median 6% above that of a method in VASP, and the static one 9%. In this cell, the program warned that the k-points may be too few for this response.", "electronic_dielectric_constant": 17.8, "static_dielectric_constant": 38.6, "mean_born_charges_e": {"As": 0.82, "Te": -0.24}}, "notes_on_the_results": {"remarks": ["1 of the 6 melts showed Bragg peaks at first, and ended amorphous only when cooled again, faster."]}, "run_times": ["r²SCAN+rVV10 relaxation, perturbation theory with a field and Allen–Feldman sums in our DFT code (97 atoms): 1,246 s on 16 vCPUs (AMD EPYC)."]}